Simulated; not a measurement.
{"formula": "C4H4Li2O6", "space_group": "Cc", "property": "lattice thermal conductivity", "of": {"temperature_K": 600}, "method": {"name": "the phonons' Boltzmann equation with three-phonon, four-phonon and isotope scattering, and wave-like tunnelling between branches, on forces from r²SCAN+rVV10", "program": "The DFT code, phono3py 4.13 and FourPhonon 1.3, with our own scripts for the force constants", "known_error": "In our tests near 300 K, some in PBEsol, crystals that were too anharmonic for this method or had imaginary modes came out at 0.3 to 4 times the measured value."}, "notes": ["An element's sites are numbered in the order in which the structure lists them.", "Wavevectors q are in the reciprocal axes of the conventional cell.", "The remaining notes are on the crystal's structure and ground state.", "The gap in r²SCAN+rVV10 is typically 20 to 30% too narrow, by our tests."], "caution": "Some of these results are doubtful; see the notes after them.", "structure": {"cell": {"a": 9.644, "b": 5.346, "c": 11.136, "beta": 93.75}, "sites": [["Li", "4a", 0, 0.0352, 0], ["Li", "4a", 0.2178, 0.4008, 0.1416], ["H", "4a", 0.1855, 0.084, 0.7068], ["H", "4a", 0.2454, 0.278, 0.4254], ["H", "4a", 0.3162, 0.1074, 0.9201], ["H", "4a", 0.4119, 0.1742, 0.724], ["C", "4a", 0.0331, 0.4762, 0.4408], ["C", "4a", 0.379, 0.0145, 0.2484], ["C", "4a", 0.3874, 0.0341, 0.3875], ["C", "4a", 0.4773, 0.2034, 0.1978], ["O", "4a", 0.0771, 0.2564, 0.4284], ["O", "4a", 0.1003, 0.3506, 0.9946], ["O", "4a", 0.1056, 0.341, 0.7152], ["O", "4a", 0.2436, 0.0694, 0.2016], ["O", "4a", 0.3484, 0.2757, 0.4234], ["O", "4a", 0.4257, 0.392, 0.1439]], "relaxed_in": "r²SCAN+rVV10", "starting_structure": "a measured one from the Crystallography Open Database"}, "values": {"conductivity_W_per_m_K": null}, "ground_state": {"method": "r²SCAN+rVV10", "program": "dft", "energy_above_hull_meV_per_atom": 128, "magnetic_order": "none"}, "notes_on_the_results": {"notes": ["The conductivity isn't settled, since the calculation gives its phonons a mean width of 11.5% of their frequencies, which is too wide for the method, whose limit is 8%. That width may be the method's error, since the crystal has stiff bonds, with phonons up to 3186 cm⁻¹, and where such bonds swing, as in a molecular ion, this method can overstate four-phonon scattering. Without four-phonon scattering, whose calculated rates are unsure once they are so high, the mean width would be 3.4%. The fitted force constants give no imaginary phonon.", "The solution itself came to 1.46 W/(m K), as a mean over directions. That and the figures below may be far off, and count as no values. In our tests, crystals that were too anharmonic mostly came out at 0.4 to 0.9 times their measured conductivities, but CuI at 4 times. The force constants were fitted to the forces in 142 randomly displaced supercells, with Born charges found by perturbation theory with r²SCAN.", "By direction, the solution came to 1.88 W/(m K) along a, 1.56 along b and 0.93 along c.", "The heat capacity is 3.24 MJ/(m³ K). In displacements as large as classical thermal motion's, the cubic forces are 18% of the harmonic ones. The strongest bonds set that figure, which says little of a loosely held atom. Over all the modes, most of which carry little heat, the phonons' widths are on average 11.5% of their frequencies, and would be 3.4% without four-phonon scattering. Four-phonon collisions make 50% of the scattering of those that carry the heat.", "Half of the heat is carried by phonons below 57 cm⁻¹, and nine tenths below 171, in a spectrum that reaches 3186 and whose widest gap runs from 1659 to 2998. Half is carried by free paths of over 4.0 nm, in modes that hold 0.71% of the heat capacity. Half is carried by phonons that are faster than 2.4 km/s, and half by those that live longer than 1.5 ps. These medians follow whichever modes still carry the heat, so more scattering can raise them. Those figures are of the mean over directions. In the worst one, half of the heat is carried by modes that hold 0.31% of the heat capacity, and the carriers' velocities have a median component that way of 1.4 km/s, and their lifetimes a median of 1.7 ps. In the best, those are 0.54%, 2.0 km/s and 1.4 ps.", "By frequency, in steps of 50 cm⁻¹ from zero, the shares of the heat are 42, 33, 13, 4, 2, 0, 1 and 1%, with 4% above 400. By branch, counted from the lowest at each wavevector, the first 6 carry 25, 26, 10, 6, 7 and 3%, and the other 90 together 23%.", "These are the 8 modes with the largest shares of the heat on this mesh of 210 wavevectors, each with its number of equivalent wavevectors, its frequency, speed and lifetime, and their joint share: branch 2 at q = (0, 1/7, 0), ×2, 30 cm⁻¹, 3.1 km/s, 9.6 ps, 4.7%; branch 1 at q = (0, 1/7, 1/3), ×4, 36 cm⁻¹, 2.8 km/s, 5.3 ps, 3.8%; branch 2 at q = (1/5, 0, 0), ×2, 25 cm⁻¹, 3.4 km/s, 8.1 ps, 3.3%; branch 2 at q = (1/5, 1/7, 0), ×4, 37 cm⁻¹, 3.2 km/s, 3.1 ps, 2.5%; branch 3 at q = (1/5, 0, 0), ×2, 49 cm⁻¹, 5.7 km/s, 2.2 ps, 2.5%; branch 1 at q = (1/5, 1/7, −1/3), ×4, 36 cm⁻¹, 2.4 km/s, 5.2 ps, 2.4%; branch 1 at q = (1/5, 0, 0), ×2, 19 cm⁻¹, 2.7 km/s, 9.7 ps, 2.4%; branch 1 at q = (1/5, 1/7, 0), ×4, 27 cm⁻¹, 2.7 km/s, 4.1 ps, 2.3%. The modes nearest Γ also stand for the longer waves that the mesh misses, so their shares, and those of the lowest frequencies, depend on the mesh. The four-phonon rates are sampled at random, so the lifetime and share of a mode that is scattered mostly that way can be far off.", "It would be 53% higher without four-phonon scattering, the same with one isotope of each element, and the same by relaxation times, which treat every collision as resisting the flow. Tunnelling between modes gives 64% of it, or 0.93 W/(m K), which is left out of the shares of the heat above. Our own correction for the longest sound waves, which phono3py's mesh samples poorly, gives 6% of the conductivity. In grains of 100 nm, whose walls scatter every phonon, it is 1.42 W/(m K), or 97% as much. That includes 0.93 W/(m K) of tunnelling, which was calculated again with the walls' scattering added to the modes' widths. Of the heat in those grains, tunnelling aside, half is carried below 59 cm⁻¹ and nine tenths below 182, and the lowest three branches carry 59%. With tunnelling, the conductivity within such a grain is 1.83 W/(m K) along a, 1.51 along b and 0.91 along c. Tunnelling isn't calculated again for the mean values without four-phonon scattering and with one isotope of each element, but is held at 0.93 W/(m K).", "By the fitted force constants, the lowest optical mode at Γ is 54 cm⁻¹, with 68% of its kinetic energy on O (16% on O2 and 13% on O1) and 21% on C; and the lowest mode of the waves that double the cell, at q = (0, 0, 1/2), is 32 cm⁻¹, with 61% of its kinetic energy on O (12% on O1 and 12% on O2) and 28% on C. Under 40 cm⁻¹ the fit can be off by tens of cm⁻¹, and can hide a weak instability. A mode can be low because its atoms are heavy, so these shares needn't show which atom is held most loosely.", "At 600 K its phonons are strongly damped. Heat then also shifts their frequencies, which is left out, and can change the value by a third or more. The widths and the four-phonon share may be too high, and the conductivity too low, since the crystal has stiff bonds, with phonons up to 3186 cm⁻¹, and where such bonds swing, as in a molecular ion, this method can overstate four-phonon scattering. Hydrogen's zero-point motion is large, and its effect on the force constants is left out. In our test, r²SCAN gave LiH 1.5 times its measured conductivity, and NaH 3 times a pressed pellet's.", "In its harmonic spectrum, by frozen waves, a mode at Γ or on the zone's boundary is too soft, beside the calculation's noise, to be sure of its frequency or that it's real."]}, "run_times": {"this_property": ["Drawing of randomly displaced supercells: 7 s on 4 vCPUs (AMD EPYC).", "r²SCAN+rVV10 single point, 146 runs: from 5 s (160 atoms, 2 k-points) to 19 s (160 atoms, 2×2×2 k-mesh) on 16 vCPUs, summing to 23 min.", "r²SCAN DFPT permittivity and Born charges with their ground state (32 atoms, 30 k-points, further k-points of its own for the field's response): 12 s on 16 vCPUs (AMD EPYC).", "phono3py and FourPhonon, phonon Boltzmann transport with three-phonon scattering and randomly sampled four-phonon processes, after a fit of force constants to given forces (32 atoms, 210 three-phonon q-points): 28 min on 32 vCPUs (AMD EPYC).", "Together these used 21 vCPU-hours."]}}